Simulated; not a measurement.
{"formula": "Cu2HgSnTe4", "space_group": "I-42m", "property": "point defect", "of": {"defect": "Cu vacancy"}, "method": {"name": "HSE06 supercell at one k-point, with the atoms held where r²SCAN+rVV10 left them after a search in PBEsol, and corrected for its size", "program": "VASP 6.6.1, with our DFT code for the band gap and the permittivities, and pydefect 0.10.1 for the correction", "known_error": "This sort of defect wasn't checked systematically, but donors' levels deeper than 0.1 eV were 0.3 eV from measured ones on average, and anion vacancies' 0.5 eV; those tests had no host whose gap r²SCAN closes."}, "notes": ["Charges from +1 to −1 were calculated, in a supercell of 48 atoms whose images lie 11.6 Å apart. There, at one mean-value k-point, away from Γ, VASP relaxed six defect structures with PBEsol, and then, with r²SCAN+rVV10, the best at each charge that the defect held. A relaxation stops, often at its first step in the second functional, once it is predicted to gain under 4 meV more in the first or 8 meV in the second, and that gain is counted. One that runs out of steps may have up to 50 meV left. The size correction (after Kumagai and Oba) uses a static permittivity of 13.0 to 14.7 by axis, from our DFT code's perturbation theory with r²SCAN. That functional gives this crystal next to no gap, so the permittivity is a rough one, from a coarse k-mesh that avoids the points of high symmetry, and with the response to a field in HSE06.", "A shallow level's depth isn't the hybrid's own, since the model takes its mass and permittivity from the study in r²SCAN.", "The remaining notes are on the crystal's structure and ground state.", "r²SCAN+rVV10 puts Cu's and Ag's filled d levels too high, so such a compound's gap is typically 0.6 to 1.1 eV too narrow, and can close."], "caution": "Some of these results are doubtful; see the notes after them.", "values": {"host_band_gap_eV": 0.39, "stable_charges": [0, -1], "transition_levels": [{"charges": "0/-1", "above_valence_band_eV": 0.03, "below_conduction_band_eV": 0.36, "kind": "shallow acceptor"}]}, "structure": {"cell": {"a": 6.22, "c": 12.295}, "sites": [["Cu", "4d", 0, 0.5, 0.25], ["Hg", "2a", 0, 0, 0], ["Sn", "2b", 0, 0, 0.5], ["Te", "8i", 0.2476, 0.2476, 0.3574]], "relaxed_in": "r²SCAN+rVV10", "starting_structure": "a calculated one from the Materials Project"}, "ground_state": {"method": "r²SCAN+rVV10", "program": "our DFT code", "energy_above_hull_meV_per_atom": 2, "magnetic_order": "none"}, "notes_on_the_results": {"notes": ["VASP then ran HSE06 on two of the defect's structures and on the perfect cell, with the atoms held. Those are the states that were stable in r²SCAN or might become so, and the hybrid hasn't tested any other charge. The valence-band top is the perfect cell's highest level, moved by r²SCAN's step from its k-point to the true top, and the gap of 0.4 eV is HSE06's by our DFT code. Spin–orbit coupling is left out, and may narrow that gap by up to a few tenths of an eV.", "As the Fermi level rises through the gap, the defect's charge goes from 0 to −1. (0/−1) is shallow: no deeper state of its hole was found, and a hydrogen-like model with a calculated band mass of 0.36 free-electron masses binds it by roughly 0.025 eV. No positive state was found to be stable in the gap.", "Counting from the valence-band top, the study from r²SCAN+rVV10's energies, in the same gap, has (0/−1) shallow, about 0.025 eV from the valence-band top by a hydrogen-like model.", "At a charge of −1, its 4 nearest Te (at first 2.57 Å away) move about 0.15 Å inwards.", "In HSE06 some of the charge is in a band at a charge of 0, so that state is left out.", "These further numbers aren't settled. A state at a charge of 0 isn't counted, since some of the charge is in a band. If it is counted, then by HSE06's own states, at 0 and −1, (0/−1) lies 0.04 eV above the valence-band top. The energy of so spread a hole depends on the cell. At its one k-point, the perfect crystal's highest filled level lies 0.14 eV below the valence-band top, and the hole gains up to 0.09 eV by exchange with itself.", "With so narrow a gap in r²SCAN the bands are far from parabolic, so the band mass is rough, and so is a shallow level's depth.", "In r²SCAN+rVV10 the crystal's bands meet or nearly do, so its step to the valence-band top is rough."]}, "run_times": {"this_property": ["Our DFT code, r²SCAN single point, 2 runs (8 atoms): 10 s (36 k-points) and 32 s (392 k-points) on 4 vCPUs (Intel Xeon).", "Our DFT code, r²SCAN single point with band energies, 2 runs (8 atoms, 200 k-points): 13 s (bands at 100 k-points) and 20 s (bands at 301 k-points) on 16 vCPUs (AMD EPYC).", "Our DFT code, r²SCAN single point with band energies, 2 runs (8 atoms): 13 s (75 k-points, bands at 4 k-points) and 23 s (200 k-points, bands at 7 k-points) on 4 vCPUs (Intel Xeon).", "Our DFT code, HSE06 single point with band energies, 2 runs (8 atoms, 75 k-points): 35 s (bands at 1 k-point) and 80 s (bands at 3 k-points) on 16 vCPUs (AMD EPYC).", "Our DFT code, HSE06 single point (8 atoms, 75 k-points): 46 s on 16 vCPUs (AMD EPYC).", "Our DFT code, r²SCAN DFPT permittivity and Born charges with their ground state, stopped by an error (8 atoms, 32 k-points): 17 s on 16 vCPUs (AMD EPYC).", "Our DFT code, HSE06 DFPT permittivity and Born charges with their ground state (8 atoms, 32 k-points): 32 min on 16 vCPUs (AMD EPYC).", "Our DFT code, r²SCAN DFPT Γ-point phonons with their ground state (8 atoms, 32 k-points): 43 min on 4 vCPUs (Intel Xeon).", "pydefect, finite-size charge corrections, 6 runs: 3 to 4 s each on 4 vCPUs (AMD EPYC), summing to 19 s.", "Its runs, timed or not, include those on the perfect crystal, and the semilocal search for the defect's structures."]}}